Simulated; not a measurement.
{"step": "Al(C2H5)3* → Al(C2H5)2* + C2H5*", "covered_by": "CO*, 6 in the cell, or 6.4 a nm²", "face": "NiAl(110)", "about": "Part of a network of reactions for the thermal atomic layer deposition of NiAl on itself. The slab was cut from the crystal at rev-vdW-DF2's lattice (a = 2.881 Å), and is 6.2 Å thick, with its lowest 50% of atoms held and Al and Ni outermost. In rev-vdW-DF2 it had the lowest surface energy of 8 endings of 5 low-index faces that aren't polar, each in its smallest cell, at chemical potentials midway between those of the film's equilibria with its two neighbouring solids. In rev-vdW-DF2's tests of this slab with Cl, CO and an adatom, a finer k-mesh than the energies' moved an energy of adsorption by up to 0.02 eV (1.2%), a wider cell (where the site was the same) by 0.01 eV (1.1%), and more held layers by 0.04 eV (2.9%), where the percentages are of those energies' mean size.", "method": "Plane-wave PAW DFT in our DFT code. rev-vdW-DF2 made the structures and vibrations, from starts that learned potentials proposed, and r²SCAN+rVV10, optB88-vdW and RPBE are single points on those structures. optB88-vdW is close kin to rev-vdW-DF2, so their agreement shows little. RPBE has no dispersion, so it binds large fragments too weakly, to the slab and to each other. A star marks what is adsorbed. Energies are electronic, with no zero-point energy unless they say so. PET-MAD ran with D3 dispersion. The slab is Al32Ni32, with its lowest 32 atoms held, in a cell of 0.94 nm² by 25 Å, with a dipole correction. Its k-mesh is 2×2 shifted for structures and 3×3 for energies, which are extrapolated from a Gaussian smearing of 0.2 eV. Each energy had a search for lower electronic states. rev-vdW-DF2's also tested for a magnet, and the other methods have spin only where it found one. In a bond or a structure the slab's atoms are marked (s) and the layer's (l), and z is from the slab's highest atom under the layer alone. Atoms count as bonded within 1.22 times the sum of their covalent radii plus 0.1 Å, and hollows of different stacking aren't told apart. Wavenumbers are with the slab held still, so by the reduced mass the stretch of a bond to one of its atoms is too low, by up to about half where that atom is much the lighter. The layer is held still too, so the stretch of a heavy atom's bond to one of its light atoms can be several times too low. The layer's copies are spectators, and whatever the equation names is added to them. Every structure has that same count, which stay whole on the slab but are arranged anew, and its energy is taken against the layer alone, as its own search arranged it, which needn't be the lowest way. What is added can squeeze the spectators into the rest of a small cell, which can cost more than on a wide face at this coverage. Only a metal atom that is added, bare or in a complex, may bond to spectators, and not if one of its ligands is their like. Any other bond to one counts as another species, and so as another step. Whether such a layer would form, or last at a process's temperature, isn't tested here. Each reactant and product is at its lowest found, in a cell of its own with the whole layer. But Al(C2H5)3* was sought by landing the free molecule, so a lower form may lie behind a barrier. A path may pass through such a form, and the values still count from the given one.", "the_layer_alone_in_rev-vdW-DF2": {"copies_by_their_bonds": {"C to 1 Ni": 6}}, "search": "The learned potential PET-MAD began 18 scans and 40 guesses with the bonds half made, tried tops in 64 further arrangements of the spectators, and refined the lowest. DFT tried 3 of its lowest paths, and a lower one may exist. Moves between sites, of the spectators too, are taken to be faster than the step.", "known_errors": ["Against 15 barriers of small molecules on Ru, Rh, Ir and NiAl, derived from measurements (three are those of functionals that match molecular beams, one of them RPBE), the mean absolute error was 0.41 eV (46% of the mean size) in rev-vdW-DF2, 0.50 (55%) in r²SCAN+rVV10, 0.35 (39%) in optB88-vdW and 0.16 (18%) in RPBE. On average rev-vdW-DF2 put the 7 from the gas 0.56 eV (77%) too low, the 5 splittings on the surface 0.29 eV (31%) too low and the 3 recombinations 0.28 eV (22%) too high. In rev-vdW-DF2, 29 differences between them of over 0.2 eV (0.87 on average) were 58% off, and 86% had the right sign. So rev-vdW-DF2 missed our pass mark (0.2 eV and 25%, with differences under 50% off and 85% right in sign). RPBE met it. Trends between faces are barely tested. No measured case had a halogen, a precursor or a large ligand, or was on Mo or a silicide.", "In all 26 whole reactions that were checked against tabulated enthalpies (of metal halides, carbonyls and RuO₄), all four methods put the way from the gaseous precursor to the film too far uphill, by a mean 1.6 to 1.9 eV a molecule (47% to 57% of the mean size). Their spread doesn't show this error, and how it's shared among the steps is unknown.", "That check is of clean faces. Among spectators only two values were checked, water's binding among O on Ru and CO's barrier to burning among O on Rh (with 0.44 of a layer, against the measured 0.5), and the mean absolute error was 0.18 eV (20% of the mean size) in rev-vdW-DF2, 0.33 (37%) in r²SCAN+rVV10, 0.18 (21%) in optB88-vdW and 0.27 (30%) in RPBE. These are too few for a pass.", "A lower arrangement may exist. A fragment that is no step's reactant has seldom had such a start.", "Of 161 random states and tops on covered faces, a search twice as long from another seed found one lower by over 0.1 eV for 29 (18%), by 1.12 eV at most, and only a higher one for 25. It found one for 1 of the 2 that had none.", "In 14 random cases with no spin in the narrower cells, VASP's r²SCAN+rVV10 gave the saddles' heights over their two ends within 0.008 eV of this program's on average (1.0% of their mean size), and 0.04 eV at worst."], "outcome": "The top is a saddle that was converged on DFT's forces, with a negative curvature along its mode. DFT relaxations from its two sides gave the structures before and after it. Those could stop at 0.05 eV/Å, so either may be a shelf and no true minimum.", "top_above_the_reactants_eV": {"covered": {"rev-vdW-DF2": 0.27, "r²SCAN+rVV10": 0.12, "optB88-vdW": 0.41, "RPBE": 1.24, "range": "1.12 eV, 220% of their mean size (0.29 eV without RPBE)"}, "clean": {"r²SCAN+rVV10": 0.19, "optB88-vdW": 0.27, "RPBE": 0.26}}, "top_above_the_free_molecule_eV": {"covered": {"rev-vdW-DF2": -0.5, "r²SCAN+rVV10": -0.75, "optB88-vdW": -0.59, "RPBE": 1.89, "range": "2.64 eV, 283% of their mean size (0.25 eV without RPBE)", "signs": "differ, but only by RPBE's"}, "clean": {"r²SCAN+rVV10": -1.18, "RPBE": 0.42}}, "rise_of_the_top_from_the_clean_face_eV": {"r²SCAN+rVV10": 0.43, "optB88-vdW": 0.39, "RPBE": 1.47, "signs": "agree"}, "entrance": "PET-MAD pressed the molecule through the layer onto the slab and lifted it off in several ways, and DFT relaxed only the highest point of the lowest one or two, with the height of its centre held and springs that keep its bonds from stretching far, which can raise it. A point whose layer then moved by over 0.8 Å is passed over, so the easiest way in may be lower. It lay 4.6 Å from the slab, and at -0.28 eV against the free molecule in rev-vdW-DF2. So no clear barrier over the gas was seen, but the potential may hide one further in. The layer moved by up to 0.3 Å in that relaxation, so a point further in may lie higher.", "rates": {"about": "By transition-state theory, at kT/h over the highest in free energy of the top and the two sides, with no tunnelling, diffusion or count of equivalent paths. Where two fragments meet, a constant is per site, and is to be multiplied by both coverages. The adsorbate's atoms vibrate harmonically on a rigid slab, with imaginary modes and those under 50 cm⁻¹ raised to that, which understates the entropy of what is loosely bound. They leave out the layer's own vibrations and the entropy of its arrangements. The products apart have no energy here, so no rise to them is counted.", "°C": [200, 300, 400], "forward": {"rev-vdW-DF2_zero_point_change_to_the_top_eV": 0.05, "rev-vdW-DF2_prefactor_over_the_top_at_300_°C_per_s": "6.6e+10", "log10_rate_constant_per_s": {"rev-vdW-DF2": [7.5, 8.0, 8.4], "r²SCAN+rVV10": [9.1, 9.3, 9.5], "optB88-vdW": [5.9, 6.8, 7.3], "RPBE": [-2.9, -0.5, 1.1], "range": [12.0, 9.8, 8.4], "range_without_RPBE": [3.2, 2.5, 2.2]}}, "from_the_gas": {"about": "Of an ideal gas that is trapped at every collision, and then either leaves or takes this step, on 15 sites a nm². It assumes a free way to where the path begins, which may be a ready hole in the layer, so the real chance may be orders of magnitude lower.", "collisions_per_site_and_s_at_10_Pa": [7600.0, 6900.0, 6300.0], "log10_chance_per_collision_if_the_way_in_is_free": {"rev-vdW-DF2": [-3.4, -4.1, -4.6], "r²SCAN+rVV10": [-0.8, -1.9, -2.7], "optB88-vdW": [-2.5, -3.3, -3.9], "RPBE": [-28.9, -25.2, -22.5], "range": [28.1, 23.3, 19.8], "range_without_RPBE": [2.6, 2.2, 1.9]}}}, "in_rev-vdW-DF2": {"apart": {"Al(C2H5)3*": "no bond to the slab; Al to a spectator's O"}, "along_the_path": {"before": {"eV_against_the_top_on_the_structures_mesh": -0.19, "parting_Al1–C16_Å": 2.23, "bonded": "Al to 2 Al and 2 Ni; C to 1 Ni"}, "top": {"eV_against_the_top_on_the_structures_mesh": 0.0, "parting_Al1–C16_Å": 2.94, "bonded": "Al to 1 Al and 2 Ni; C to 1 Ni"}, "after": {"eV_against_the_top_on_the_structures_mesh": -0.01, "parting_Al1–C16_Å": 3.15, "bonded": "Al to 1 Ni; C to 1 Al and 1 Ni"}}, "at_the_top": {"bonds_to_the_slab_Å": {"Al1–Ni(s)": [2.4, 2.96], "Al1–Al(s)": [3.16], "C16–Ni(s)": [2.08]}, "own_bonds_Å": {"Al1–C2": 2.0, "C2–C5": 1.53, "Al1–C9": 2.0, "C9–C12": 1.53, "C16–C19": 1.54}, "bader_charge_e": 0.3, "bader_charges_e": {"Al1": 2.03, "C2": -0.64, "C5": 0.04, "C9": -0.64, "C12": 0.04, "C16": -0.32, "C19": 0.03}, "work_function_eV": {"the_layer_alone": 5.42, "with_it": 4.94}, "wavenumbers_cm-1": "54 66 69 91 109 112 122 146 170 187 190 205 227 238 256 270 321 361 371 507 574 599 622 635 890 901 908 929 938 943 953 987 991 1161 1168 1178 1210 1212 1230 1357 1363 1366 1375 1383 1410 1413 1434 1444 1444 1451 1455 2879 2909 2912 2923 2925 2930 2952 2956 2970 2978 2982 2998 3004 3016 3018", "to_the_nearest_spectators_Å": ["H17–C(l) 2.44", "H10–C(l) 2.44", "H17–C(l) 2.59"], "structure_Å": "Al1 0.00 0.00 2.09; C2 1.56 -0.79 3.05; H3 1.63 -1.86 2.76; H4 2.46 -0.32 2.62; C5 1.63 -0.68 4.58; H6 1.64 0.38 4.90; H7 0.77 -1.17 5.07; H8 2.54 -1.15 4.97; C9 -1.24 1.22 3.08; H10 -2.17 1.33 2.50; H11 -0.76 2.22 3.02; C12 -1.59 0.93 4.54; H13 -2.09 -0.05 4.66; H14 -0.70 0.93 5.19; H15 -2.28 1.69 4.94; C16 -2.40 -1.70 2.02; H17 -3.41 -2.16 2.10; H18 -2.60 -0.67 2.35; C19 -1.53 -2.40 3.07; H20 -2.09 -2.56 4.00; H21 -1.13 -3.37 2.75; H22 -0.64 -1.80 3.35; Al(s) 1.06 -1.99 -0.13; Ni(s) 0.20 0.33 -0.27; Ni(s) -1.42 -1.77 0.19; C(l) -3.22 -4.54 1.63; C(l) -3.63 3.10 1.68; C(l) -5.97 -2.35 1.71"}}, "notes": ["Al(C2H5)3* is bound differently on the clean face (Al to 2 Al and 2 Ni; C to 1 Al), so the two faces' values are of unlike states.", "In RPBE the reactant lies above the free molecule at this structure, so barriers and rates from that state mean little there."], "doubts": ["Some of these results are doubtful; see the notes after them."], "notes_on_the_results": {"doubts": ["On a rigid slab the saddle has no imaginary mode, so its lowest one is left out of the rates."]}, "run_times": ["a search for a fragment's layers with the learned potential PET-MAD (104 atoms): 2,151 s on 16 vCPUs (AMD EPYC).", "anneals by molecular dynamics, and relaxations with a learned potential, and not DFT (76 atoms): 77 s on one shared H100.", "relaxations with a learned potential, and not DFT (76 atoms): 1 s on one shared H100.", "rev-vdW-DF2 relaxation of a slab in our DFT code, 5 runs (76 atoms): 39 to 151 s each on 16 vCPUs (AMD EPYC).", "rev-vdW-DF2 single point on a slab in our DFT code, with a search for lower electronic states, 4 runs (76 to 98 atoms): 38 to 415 s each on 16 vCPUs (AMD EPYC, Intel Xeon).", "a search for a fragment's poses with the learned potential PET-MAD (86 atoms): 946 s on 16 vCPUs (AMD EPYC).", "a search for a step's saddles with the learned potential PET-MAD, 2 runs (86 to 98 atoms): 812 to 1,084 s each on 16 vCPUs (AMD EPYC).", "a search for a fragment's poses among spectators with the learned potential PET-MAD (98 atoms): 1,552 s on 16 vCPUs (Intel Xeon).", "rev-vdW-DF2 search for a saddle and its ends in our DFT code, with the learned potential PET-MAD choosing the steps (98 atoms): 603 s on 16 vCPUs (AMD EPYC).", "r²SCAN+rVV10 single point on a slab in our DFT code, with a search for lower electronic states, 2 runs (76 to 98 atoms): 90 to 97 s each on 16 vCPUs (AMD EPYC).", "optB88-vdW single point on a slab in our DFT code, with a search for lower electronic states, 2 runs (76 to 98 atoms): 68 to 69 s each on 16 vCPUs (Intel Xeon).", "RPBE single point on a slab in our DFT code, with a search for lower electronic states, 2 runs (76 to 98 atoms): 28 to 38 s each on 16 vCPUs (AMD EPYC, Intel Xeon).", "rev-vdW-DF2 force constants of an adsorbate by finite differences in our DFT code, 4 runs (98 atoms): 284 to 455 s each on 16 vCPUs (AMD EPYC, Intel Xeon)."]}